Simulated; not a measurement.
{"formula": "La3PdZn3", "space_group": "Imm2", "property": "relaxed structure and formation energy", "method": {"name": "r²SCAN", "program": "dft", "known_error": "On alloys and other crystals with few anions or none in our tests, it missed measured formation enthalpies by 0.05 eV per atom and volumes by 1.5% on average. Its competing phases and elements may have used any of our builds. Put on one zero, their energies agreed within 0.13 meV per atom in nine of ten, but about one magnetic run in fifty ended in another state."}, "notes": ["A learned potential took the relaxation's first steps, and DFT finished it. No distortion of lower symmetry was looked for, except any that an order of spins or orbitals brings, so the crystal may be unstable against one.", "The hull is built from a list of measured and predicted phases of these elements, in the same method. Most of those were relaxed by a learned potential and then loosely by DFT, which in a few left the potential's cell as it was.", "In our tests the cohesive energies of 22 transition metals missed by 0.4 eV per atom on average, and a compound carries its elements' errors in proportion.", "The states at the Fermi level are averaged over about 0.1 eV.", "A label such as La1 counts that element's sites, in the structure's order.", "The formation energy is relative to double hcp La, fcc Pd (ferromagnetic in r²SCAN, unlike the real metal; the moments lower that metal by about 10 meV per Pd atom) and hcp Zn.", "Our list of phases has no other structure of this formula, so none was compared."], "caution": "Some of these results are doubtful; see the notes after them.", "structure": {"cell": {"a": 3.891, "b": 4.547, "c": 19.943}, "sites": [["La", "2a", 0, 0, 0], ["La", "2a", 0, 0, 0.372], ["La", "2b", 0, 0.5, 0.1781], ["Pd", "2b", 0, 0.5, 0.6168], ["Zn", "2a", 0, 0, 0.5462], ["Zn", "2a", 0, 0, 0.817], ["Zn", "2b", 0, 0.5, 0.7483]], "relaxed_in": "r²SCAN", "before_relaxation": {"source": "a calculated one from the Alexandria database", "space_group": "Imm2", "cell": {"a": 3.822, "b": 4.605, "c": 20.088}, "sites": [["La", "2a", 0, 0, 0], ["La", "2a", 0, 0, 0.3742], ["La", "2b", 0, 0.5, 0.1788], ["Pd", "2b", 0, 0.5, 0.618], ["Zn", "2a", 0, 0, 0.5465], ["Zn", "2a", 0, 0, 0.8195], ["Zn", "2b", 0, 0.5, 0.7495]]}}, "values": {"formation_energy_eV_per_atom": -0.47, "energy_above_hull_meV_per_atom": 37, "cohesive_energy_eV_per_atom": 3.37, "band_gap_eV": 0.0, "states_at_fermi_level_per_eV_per_atom": 0.97, "unenhanced_sommerfeld_coefficient_mJ_per_K2_per_mol_of_atoms": 2.28, "density_g_per_cm3": 6.77, "volume_Å3_per_atom": 25.2, "magnetic_order": "ferromagnetic", "kind_of_order_is_decided_in_this_method": false, "net_moment_μB_per_formula_unit": 0.2, "dimensions_of_bonding": 3, "is_polar": true, "nearest_neighbours_Å": {"Pd–Zn": 2.62, "Zn–Zn": 2.65, "La–Pd": 3.03, "La–Zn": 3.13}, "neighbours": {"La1": "2 Pd at 3.03 Å, 5 Zn (4 at 3.13 and 1 at 3.65 Å) and 6 La (2 at 3.89 and 4 at 3.93 Å)", "La2": "7 Zn (2 at 3.14, 4 at 3.19 and 1 at 3.47 Å) and 6 La (2 at 3.89 and 4 at 3.93 Å)", "La3": "4 Pd at 3.23 Å, 8 Zn (2 at 3.27, 4 at 3.30 and 2 at 3.38 Å) and 2 La at 3.89 Å", "Pd": "3 Zn (1 at 2.62 and 2 at 2.67 Å) and 6 La (2 at 3.03 and 4 at 3.23 Å)", "Zn1": "2 Pd at 2.67 Å (116° apart) and 7 La (4 at 3.13, 2 at 3.27 and 1 at 3.47 Å)", "Zn2": "2 Zn at 2.65 Å (118° apart) and 7 La (4 at 3.19, 2 at 3.38 and 1 at 3.65 Å)", "Zn3": "1 Pd at 2.62 Å, 2 Zn at 2.65 Å and 6 La (2 at 3.14 and 4 at 3.30 Å)"}, "shortest_distances_of_other_pairs_Å": {"Pd–Pd": 3.89}, "lowest_mixture_of_other_formulas": [{"formula": "LaZn2", "space_group": "Imma", "share_of_atoms": 0.429, "formation_energy_eV_per_atom": -0.4, "structure_is_from": "the Materials Project"}, {"formula": "LaPd", "space_group": "Cmcm", "share_of_atoms": 0.286, "formation_energy_eV_per_atom": -0.844, "structure_is_from": "the Materials Project"}, {"formula": "LaZn", "space_group": "Pm-3m", "share_of_atoms": 0.286, "formation_energy_eV_per_atom": -0.329, "structure_is_from": "the Materials Project"}], "energy_above_that_mixture_meV_per_atom": 37}, "notes_on_the_results": {"notes": ["The relaxed crystal is itself among the listed phases, one from Alexandria.", "The magnetic order is undecided, since a rougher run with opposed spins, which are slight within the atomic spheres, ended near or below parallel spins and wasn't followed up. DFT often gives a metal weak moments that the real one lacks, so this one's may not be real."]}, "run_times": {"relaxation_and_ground_state": ["The learned potential PET-MAD, first guess at the structure, which DFT may not use (7 atoms): 16 s on 4 vCPUs (AMD EPYC).", "r²SCAN single point, 7 runs (7 atoms): from 16 s (200 k-points, light settings) to 1.7 min (200 k-points, spin-polarised, light settings) on 4 vCPUs (AMD EPYC), summing to 5.9 min.", "r²SCAN single point, 3 runs (spin-polarised): from 29 s (14 atoms, 96 k-points, light settings) to 62 s (7 atoms, 560 k-points) on 16 vCPUs (AMD EPYC), summing to 2.0 min.", "r²SCAN relaxation (7 atoms, 243 k-points, spin-polarised, 5 steps): 49 s on 16 vCPUs (AMD EPYC).", "r²SCAN single point with band energies (7 atoms, 560 k-points, bands at 239 k-points, spin-polarised): 65 s on 16 vCPUs (AMD EPYC).", "Together these used 87 vCPU-minutes."]}}